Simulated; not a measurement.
{"material": "amorphous Ti₄₅Ge₃₂Nb₂₃ oxide", "family": "optical oxide films and glasses", "design": {"base": "Ti", "second": "Ge", "second_percent": 32, "third": "Nb", "third_percent": 23, "fourth": null, "fourth_percent": 0}, "nominal_atomic_percent": {"Ge": 10.27, "Nb": 7.38, "O": 67.9, "Ti": 14.45}, "method": "One cell of this glass, which learned potentials quenched from the melt and DFT then relaxed. One cell's values scatter about the glass's. Springs kept the hot anions from pairing. So fast a quench leaves more disorder than a real glass has, and the composition may really crystallise or unmix. VASP then calculated the cells in r²SCAN+rVV10 at one k-point, without spin. A cell counts as relaxed if no force is over 0.15 eV/Å. A learned potential proposes how the ions follow a strain or a field, and directions in which it slides are pinned. That can leave one cell's modulus a fifth too high. The moduli are Voigt's averages, an upper bound. Neighbours are counted within 1.32 times the cation's usual distance to its three nearest anions, and their means are over the cations. The mean bond length averages each kind of bond's median. The formation energy is from the elements' crystals and molecules, whose runs had their own cutoff and k-meshes, with no correction. The electrons' responses are plain r²SCAN's. The spectrum is of independent electrons on a finer mesh, with the empty bands raised by HSE06's shift. Tauc's line is fitted where α is 30,000 to 200,000 per cm, and no gap is given where it ends well below the cells' lowest transitions. The index is at 633 nm, from ε∞ in a finite field, with that spectrum's dispersion.", "check_against_measurements": {"summary": "Against measurements on dense films and bulk glasses of oxides and oxynitrides, this method's mean error, and its root-mean-square error in a change, were: density 1% low and 5% (45 cases); Young's modulus 18% low and 21% (29 cases); index 1% high and 3% (34 cases); dielectric constant κ 3% low and 37% (76 cases); Tauc gap 13% low and 23% (31 cases, and 1 with no value). Over amorphous materials of all sorts, they were 1% high and 2% for 50 bond lengths, and 1% high and 13% for 53 coordination numbers. No formation energy or thermal conductivity was compared.", "properties": {"density": {"bar": "met", "least_change_taken_as_resolved": "12%"}, "Young's modulus": {"bar": "missed, with an error in a change of 21% (23% among films), against a bar of 11% and 64% for predicting no change", "least_change_taken_as_resolved": "26%"}, "refractive index": {"bar": "missed, with an error in a change of 4.1% among films, against a bar of 3.5% and 19% for predicting no change", "least_change_taken_as_resolved": "7%"}, "dielectric constant κ": {"bar": "missed, with an error in a change of 37% (45% among films), against a bar of 15% and 90% for predicting no change", "least_change_taken_as_resolved": "57%"}, "Tauc gap": {"bar": "missed, with an error in a change of 23%, against a bar of 9% and 39% for predicting no change", "least_change_taken_as_resolved": "26%"}, "mean bond length": {"bar": "missed, with an error in a change of 2.7% among films, against a bar of 2% and 22% for predicting no change", "least_change_taken_as_resolved": "4%"}, "mean coordination number": {"bar": "missed, with an error in a change of 13% (15% among films), against a bar of 10% and 69% for predicting no change", "least_change_taken_as_resolved": "17%"}}}, "atoms_in_the_cell": {"Ge": 10, "Nb": 8, "O": 70, "Ti": 15}, "density_g_per_cm3": 4.059, "youngs_modulus_gpa": 78.716, "mean_coordination": 5.0, "mean_bond_length_angstrom": 1.878, "formation_energy_ev_per_atom": -2.687, "static_dielectric_constant": 17.075, "refractive_index": 2.114, "tauc_gap_ev": 4.287, "bulk_modulus_gpa": 57.885, "shear_modulus_gpa": 30.909, "electronic_dielectric_constant": 4.255, "hse06_gap_between_levels_at_gamma_ev": 4.181, "failures": [], "structure_from_the_learned_potential": {"cubic_cell_side_angstrom": 11.074, "positions_angstrom": {"Ge": [[10.193, 5.998, 10.249], [3.545, 9.608, 0.918], [1.795, 7.082, 0.757], [7.752, 6.521, 0.924], [10.543, 3.521, 5.978], [9.513, 3.535, 8.643], [1.016, 7.949, 6.117], [7.795, 6.099, 8.186], [1.824, 5.235, 6.5], [0.005, 0.38, 4.14]], "Nb": [[9.284, 1.635, 0.102], [4.108, 2.762, 7.125], [4.571, 0.98, 4.436], [7.232, 0.173, 6.432], [7.933, 9.676, 10.728], [8.46, 5.16, 4.104], [1.026, 4.752, 3.394], [8.05, 1.852, 3.115]], "O": [[9.8, 1.491, 3.808], [4.44, 8.453, 1.84], [4.529, 5.685, 3.16], [3.914, 9.777, 7.337], [7.69, 0.64, 4.703], [1.916, 6.844, 7.143], [0.078, 5.061, 6.581], [5.905, 1.229, 3.092], [1.925, 8.846, 1.152], [10.161, 5.079, 3.229], [10.711, 4.521, 9.511], [7.492, 1.49, 1.311], [0.409, 7.03, 10.736], [1.356, 0.006, 8.199], [8.368, 2.862, 9.802], [2.142, 9.232, 5.726], [6.446, 5.783, 9.17], [10.586, 8.662, 2.153], [10.479, 9.879, 4.586], [7.478, 3.557, 3.281], [3.259, 1.271, 6.261], [3.12, 1.936, 8.832], [6.041, 0.036, 8.187], [5.679, 7.828, 4.099], [6.761, 5.778, 5.152], [2.634, 4.005, 7.39], [10.844, 8.495, 7.213], [4.384, 2.701, 1.252], [10.815, 1.781, 10.051], [1.209, 10.797, 10.902], [4.601, 7.619, 8.902], [8.489, 4.604, 7.677], [7.93, 0.473, 10.084], [0.891, 0.703, 5.567], [8.992, 6.828, 4.824], [8.294, 8.151, 0.75], [4.275, 7.074, 6.004], [9.655, 10.873, 0.798], [8.984, 5.453, 0.349], [4.673, 4.077, 5.837], [1.436, 6.198, 2.184], [0.558, 3.275, 4.659], [7.39, 6.26, 2.614], [5.455, 2.862, 8.419], [4.158, 4.497, 10.05], [9.485, 9.435, 9.584], [6.778, 9.002, 9.502], [6.199, 9.359, 6.068], [8.959, 3.804, 5.301], [10.39, 2.578, 7.449], [7.832, 7.499, 7.117], [3.98, 9.863, 10.318], [9.567, 2.598, 1.582], [3.297, 6.753, 0.008], [6.001, 6.525, 0.558], [3.206, 1.935, 3.682], [9.174, 6.891, 9.099], [8.603, 10.087, 6.971], [1.685, 3.516, 2.237], [4.155, 10.259, 4.468], [0.866, 0.209, 2.584], [5.515, 1.5, 10.512], [2.326, 5.268, 4.786], [3.772, 0.155, 1.589], [0.391, 7.358, 4.613], [2.336, 2.116, 0.002], [7.818, 1.644, 7.423], [6.393, 10.296, 0.851], [8.146, 8.886, 4.034], [5.588, 1.55, 5.923]], "Ti": [[10.005, 8.343, 3.843], [4.049, 2.722, 10.268], [2.11, 10.927, 6.63], [7.263, 7.872, 5.149], [1.41, 1.057, 9.74], [4.934, 9.369, 8.872], [5.695, 0.812, 1.175], [0.244, 10.134, 1.291], [2.854, 2.063, 1.816], [5.398, 7.056, 2.455], [4.828, 6.201, 10.085], [4.897, 5.684, 4.995], [4.395, 8.897, 5.765], [6.788, 1.516, 8.965], [9.265, 8.698, 7.964]]}}, "structure_relaxed_by_dft": {"cubic_cell_side_angstrom": 11.06, "positions_angstrom": {"Ge": [[10.205, 5.97, 10.245], [3.546, 9.629, 0.887], [1.819, 7.095, 0.756], [7.736, 6.484, 0.92], [10.55, 3.483, 5.957], [9.546, 3.49, 8.646], [1.017, 7.927, 6.112], [7.817, 6.075, 8.188], [1.834, 5.223, 6.526], [11.02, 0.352, 4.167]], "Nb": [[9.251, 1.619, 0.124], [4.114, 2.738, 7.105], [4.552, 0.965, 4.407], [7.21, 0.137, 6.414], [7.92, 9.661, 10.74], [8.45, 5.15, 4.112], [1.033, 4.816, 3.416], [8.009, 1.848, 3.115]], "O": [[9.735, 1.478, 3.909], [4.425, 8.464, 1.831], [4.512, 5.685, 3.136], [3.901, 9.78, 7.31], [7.604, 0.581, 4.656], [1.911, 6.839, 7.171], [0.088, 5.021, 6.594], [5.876, 1.264, 3.051], [1.921, 8.867, 1.117], [10.146, 5.118, 3.238], [10.74, 4.485, 9.52], [7.455, 1.558, 1.273], [0.426, 7.015, 10.735], [1.367, 0.008, 8.213], [8.349, 2.851, 9.791], [2.148, 9.21, 5.699], [6.486, 5.772, 9.21], [10.58, 8.632, 2.16], [10.472, 9.81, 4.608], [7.438, 3.547, 3.312], [3.245, 1.248, 6.223], [3.135, 1.927, 8.812], [6.038, 0.048, 8.176], [5.679, 7.84, 4.089], [6.728, 5.775, 5.159], [2.652, 3.989, 7.409], [10.845, 8.515, 7.205], [4.385, 2.763, 1.245], [10.767, 1.799, 10.021], [1.199, 10.842, 10.917], [4.624, 7.602, 8.842], [8.514, 4.575, 7.688], [7.923, 0.468, 10.063], [0.849, 0.695, 5.595], [8.964, 6.806, 4.878], [8.292, 8.115, 0.744], [4.251, 7.051, 5.976], [9.594, 10.838, 0.813], [8.977, 5.415, 0.347], [4.642, 4.026, 5.771], [1.485, 6.256, 2.219], [0.57, 3.285, 4.616], [7.387, 6.25, 2.623], [5.478, 2.871, 8.377], [4.148, 4.515, 9.992], [9.481, 9.438, 9.581], [6.785, 8.984, 9.492], [6.165, 9.329, 6.093], [8.955, 3.801, 5.305], [10.402, 2.527, 7.431], [7.818, 7.488, 7.13], [4.015, 9.856, 10.271], [9.564, 2.523, 1.655], [3.317, 6.772, 11.047], [5.983, 6.519, 0.573], [3.162, 1.891, 3.652], [9.2, 6.874, 9.09], [8.583, 10.049, 6.942], [1.692, 3.602, 2.215], [4.169, 10.227, 4.415], [0.799, 0.181, 2.598], [5.509, 1.532, 10.477], [2.345, 5.275, 4.806], [3.777, 0.194, 1.544], [0.391, 7.292, 4.617], [2.333, 2.16, 11.047], [7.819, 1.627, 7.383], [6.407, 10.3, 0.861], [8.137, 8.855, 4.026], [5.557, 1.535, 5.906]], "Ti": [[9.985, 8.287, 3.845], [4.047, 2.748, 10.241], [2.095, 10.908, 6.631], [7.248, 7.854, 5.168], [1.396, 1.09, 9.731], [4.958, 9.36, 8.817], [5.68, 0.843, 1.152], [0.223, 10.106, 1.289], [2.838, 2.17, 1.808], [5.387, 7.075, 2.453], [4.838, 6.217, 10.054], [4.867, 5.653, 4.968], [4.358, 8.873, 5.739], [6.806, 1.542, 8.938], [9.267, 8.692, 7.973]]}}, "run_times": ["melt and quench on the learned potential PET-MAD-S 1.6 (with VASP's single points, to correct its pressure), 6 runs (99 to 103 atoms): 8,235 to 9,207 s each on 4 vCPUs (AMD EPYC).", "r²SCAN+rVV10 relaxation in VASP, 6 runs (99 to 103 atoms): 920 to 2,580 s each on 16 vCPUs (AMD EPYC).", "r²SCAN response to a field in VASP, 4 runs (99 to 103 atoms): 2,507 to 3,338 s each on 16 vCPUs (AMD EPYC).", "r²SCAN+rVV10 force constants in VASP, 4 runs (99 to 103 atoms): 1,144 to 1,951 s each on 16 vCPUs (AMD EPYC, Intel Xeon).", "r²SCAN+rVV10 elastic constants in VASP, 6 runs (99 to 103 atoms): 2,133 to 2,699 s each on 16 vCPUs (AMD EPYC, Intel Xeon).", "HSE06 levels in VASP, 4 runs (99 to 103 atoms): 260 to 762 s each on 16 vCPUs (AMD EPYC, Intel Xeon).", "r²SCAN optical spectrum in VASP, 4 runs (99 to 103 atoms): 501 to 1,717 s each on 16 vCPUs (AMD EPYC)."]}